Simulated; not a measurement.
{"formula": "InTi3Se6", "space_group": "P-3m1", "property": "electric field gradients and quadrupole couplings", "method": {"name": "r²SCAN+rVV10", "program": "dft", "known_error": "In our tests on 74 crystals, 83 quadrupole couplings of various elements lay typically 10% from the measured ones, and within 25% four times in five, though small ones can be far off."}, "notes": ["The gradients are for atoms at rest. Vzz is the tensor's principal value of largest size. A coupling is the size of eQVzz/h, for the isotope's tabulated quadrupole moment Q (Stone, IAEA, INDC(NDS)-0833, 2021). A site's number counts its element's sites in the structure's order.", "Spin–orbit coupling is left out, which can move the gradients at and beside In. In our tests it moved some heavy elements' by next to nothing, and Bi's in Bi₂Se₃ by over half."], "caution": "The crystal's structure or ground state is in some doubt; see the notes after the results.", "structure": {"cell": {"a": 3.545, "c": 20.578}, "sites": [["In", "1a", 0, 0, 0], ["Ti", "1b", 0, 0, 0.5], ["Ti", "2c", 0, 0, 0.2065], ["Se", "2d", "1/3", "2/3", 0.1306], ["Se", "2d", "1/3", "2/3", 0.4261], ["Se", "2d", "1/3", "2/3", 0.7207]], "relaxed_in": "r²SCAN+rVV10", "starting_structure": "a calculated one, made by putting other elements into a structure from the Materials Project or the Crystallography Open Database and relaxing it with the learned potential PET-OMat"}, "values": {"sites": {"In": {"Vzz_1e21_V_per_m2": 8.18, "asymmetry": 0.0, "Vzz_axis": "along c", "isotope": "115In", "quadrupole_coupling_size_MHz": 153, "highest_NQR_line_MHz": 25.5}, "Ti1": {"Vzz_1e21_V_per_m2": -2.19, "asymmetry": 0.0, "isotope": "49Ti", "quadrupole_coupling_size_MHz": 13.1, "highest_NQR_line_MHz": 2.8}, "Ti2": {"Vzz_1e21_V_per_m2": -2.06, "asymmetry": 0.0, "isotope": "49Ti", "quadrupole_coupling_size_MHz": 12.3, "highest_NQR_line_MHz": 2.64}, "Se1": {"Vzz_1e21_V_per_m2": 1.31, "asymmetry": 0.0}, "Se2": {"Vzz_1e21_V_per_m2": -2.96, "asymmetry": 0.0}, "Se3": {"Vzz_1e21_V_per_m2": -1.43, "asymmetry": 0.0}}}, "ground_state": {"method": "r²SCAN+rVV10", "program": "dft", "energy_above_hull_meV_per_atom": 41, "magnetic_order": "none"}, "notes_on_the_results": {"notes": ["By Löwdin's projections, In's p orbital along the axis of Vzz holds 0.33 electrons, and the two across it 0.47 each on average. These counts move charge from anions to cations, so they compare only between sites with like neighbours, and to about 0.03 electron. In our tests an imbalance of under 0.2 electron followed the gradient poorly.", "At Ti1, Ti2, Se1, Se2 and Se3, a coarser mesh of k-points may change the gradient by up to a quarter, or by 0.04 × 10²¹ V/m² where it is small.", "The remaining notes are on the crystal's structure and ground state.", "The crystal's relaxation moved far from the starting structure."]}, "run_times": {"this_property": ["r²SCAN+rVV10 single point with electric field gradients, 2 runs (10 atoms): 16 s (972 k-points) and 24 s (2,116 k-points) on 16 vCPUs (AMD EPYC).", "r²SCAN+rVV10 single point (10 atoms, 450 k-points): 15 s on 16 vCPUs (AMD EPYC).", "Together these used 15 vCPU-minutes."]}}